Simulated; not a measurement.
{"formula": "YNiSb", "space_group": "F-43m", "property": "point defect", "of": {"defect": "Ni vacancy"}, "method": {"name": "r²SCAN supercell at one k-point, searched from several starting structures in PBEsol, corrected for its size, and set against HSE06's band edges", "program": "VASP 6.6.1, with our DFT code for the band edges and the permittivity, and pydefect 0.10.1 for the correction"}, "notes": ["Charges from +2 to −2 were calculated, in a supercell of 48 atoms whose images lie 11.0 Å apart. There, at one mean-value k-point, away from Γ, VASP relaxed ten defect structures with PBEsol, and then, with r²SCAN, the best at each charge that the defect held. A relaxation stops, often at its first step in the second functional, once it is predicted to gain under 4 meV more in the first or 8 meV in the second, and that gain is counted. One that runs out of steps may have up to 50 meV left. The size correction (after Kumagai and Oba) uses a static permittivity of 19.7."], "caution": "The crystal's structure or ground state is in some doubt; see the notes after the results.", "structure": {"cell": {"a": 6.33}, "sites": [["Y", "4a", 0, 0, 0], ["Ni", "4c", 0.25, 0.25, 0.25], ["Sb", "4b", 0.5, 0.5, 0.5]], "relaxed_in": "r²SCAN", "starting_structure": "a measured one from the Crystallography Open Database"}, "values": {"host_band_gap_eV": 0.44, "stable_charges": [0], "transition_levels": [], "formation_energy_with_fermi_level_at_valence_band_top_eV": {"0": 0.15}, "formation_energy_with_fermi_level_in_mid_gap_eV": 0.15, "growth_for_these_energies": {"favours_the_defect": "most", "chemical_potentials_from_elements_at_0_K_eV": {"Ni": -0.17}, "in_equilibrium_with": ["solid YSb from the Materials Project"]}, "opposite_growth": {"chemical_potentials_from_elements_at_0_K_eV": {"Ni": 0.0}, "in_equilibrium_with": ["elemental Ni"], "adds_to_formation_energy_eV": 0.17}}, "ground_state": {"method": "r²SCAN", "program": "our DFT code", "energy_above_hull_meV_per_atom": 0, "magnetic_order": "none"}, "notes_on_the_results": {"notes": ["Aligned by the mean electrostatic potential, HSE06's valence-band top lies 0.12 eV below r²SCAN's, and its conduction-band bottom 0.06 eV below r²SCAN's, whose gap is 0.38 eV with the supercell's settings. These values leave out spin–orbit coupling, which narrows the ground state's gap by 0.04 eV. Unless it is said below, a deep level stays put while those edges move, so its depth changes by that edge's shift.", "The defect is neutral at every Fermi level, with no level in the gap.", "At a charge of 0, its 4 nearest Y (at first 2.74 Å away) move about 0.15 Å inwards, and its 4 nearest Sb (at first 2.74 Å away) move about 0.1 Å outwards.", "The remaining notes are on the crystal's structure and ground state.", "Without spin–orbit coupling, a narrow gap in r²SCAN of a compound of Sb, Te, Hg or Tl can be too wide as well as too narrow."], "on_the_method": {"known_error": "This sort of defect wasn't checked systematically, but donors' levels deeper than 0.1 eV were 0.4 eV from measured ones on average, and anion vacancies' 0.6 eV; formation energies were 0.5 eV off for Schottky and Frenkel pairs, nearly all in halides, and a like calculation of neutral oxygen vacancies was 0.8 eV off."}}, "run_times": {"this_property": ["Our DFT code, r²SCAN single point (3 atoms, 5×5×5 k-mesh): 6 s on 4 vCPUs (AMD EPYC).", "Our DFT code, HSE06 single point with band energies (3 atoms, 6×6×6 k-mesh, bands at 1 k-point): 15 s on 16 vCPUs (AMD EPYC).", "Our DFT code, r²SCAN single point with band energies (3 atoms, 7×7×7 k-mesh, bands at 4 k-points): 5 s on 4 vCPUs (AMD EPYC).", "Our DFT code, r²SCAN DFPT Γ-point phonons, permittivity and Born charges with their ground state (3 atoms, 7×7×7 k-mesh, further k-points of its own for the field's response): 22 s on 4 vCPUs (AMD EPYC).", "pydefect, finite-size charge corrections, 8 runs: 2 to 3 s each on 4 vCPUs (AMD EPYC), summing to 18 s.", "Its runs, timed or not, include those on the perfect crystal, and any on an element, but not those behind its hull of competing phases."]}}